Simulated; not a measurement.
{"formula": "NaGdOSe", "space_group": "I-4m2", "property": "orbital make-up of the electronic states", "method": {"name": "r²SCAN, with Löwdin's projections of the states", "program": "our DFT code", "known_error": "In our tests on 61 crystals, our DFT code and VASP agreed within 0.05 eV on a centre and 1 point on a share nine times in ten, but another choice of orbitals often changes a share by 10 to 60% of itself, and typically moves a centre by 0.1 eV, or by 0.3 for an early metal's d and 0.7 for a metal's p."}, "notes": ["Our DFT code projects the states on free atoms' orbitals, made orthogonal by Löwdin's method, and our own script averages over energy, so counts and shares are approximate.", "A shell's centre is the mean energy of the middle 80% of its filled states, over all its element's atoms, and its marks are the means around their 10% and 90% points. Its count includes its share of the bonds, so a formally empty shell has one too.", "What a shell has below the lowest energy that is counted, as in the 2s bands of N, O and F, is left out, so its count can be short.", "r²SCAN puts Gd's filled 4f states about 3 eV too high, and its empty ones too low.", "Energies are from the valence-band top, and states are counted down to −12 eV. A shell may have gaps between its marks, so its centre is a mean and needn't be a level. Weight in a distant band can pull a mark far out, and the centre too.", "The shares of the highest filled and the lowest empty state are means over any states that are degenerate with them. Those within 0.3 eV can differ, since a flatter band nearby can outweigh that state.", "The rest of the states lies in shells that aren't named, such as most elements' outer s, or in no orbital, as between the atoms. At the lowest empty state it is so large that the named shells are a poor description. Most metals' empty p shells aren't projected on, so their neighbours' counts and shares take in part of that weight.", "The d shell of Gd is wide enough to take in part of the neighbours' states, so its weight in the filled states can be too high.", "These states are calculated without spin–orbit coupling, which would split Gd 4f and Se 4p.", "The remaining notes are on the crystal's structure and ground state.", "The gap in r²SCAN is typically 20 to 30% too narrow, by our tests.", "r²SCAN can choose the wrong magnetic order, or give one to a crystal that really has none."], "structure": {"cell": {"a": 4.03, "c": 20.988}, "sites": [["Na", "4e", 0, 0, 0.2016], ["Gd", "4f", 0, 0.5, 0.052], ["O", "2a", 0, 0, 0], ["O", "2b", 0, 0, 0.5], ["Se", "4e", 0, 0, 0.3425]], "relaxed_in": "r²SCAN", "starting_structure": "a calculated one from the Open Quantum Materials Database"}, "values": {"filled_shells": {"Gd 5d": {"electrons_per_atom": 1.4, "centre_eV": -3.73, "lower_mark_eV": -6.8, "upper_mark_eV": -1.4}, "Gd 4f": {"electrons_per_atom": 7.1, "centre_eV": -4.33, "lower_mark_eV": -4.7, "upper_mark_eV": -3.8}, "O 2p": {"electrons_per_atom": 4.8, "centre_eV": -3.96, "lower_mark_eV": -5.0, "upper_mark_eV": -2.5}, "Se 4p": {"electrons_per_atom": 5.1, "centre_eV": -1.5, "lower_mark_eV": -2.6, "upper_mark_eV": -0.5}}, "shares_within_0.3_eV_of_the_valence_band_top_percent": {"Se 4p": 93, "Gd 5d": 3, "O 2p": 1, "Gd 4f": 1, "the rest": 1}, "shares_within_0.3_eV_of_the_conduction_band_bottom_percent": {"Gd 5d": 38, "Gd 4f": 31, "Se 4p": 2, "O 2p": 1, "the rest": 28}, "shares_of_the_highest_filled_state_percent": {"Se 4p": 94, "Gd 5d": 3, "O 2p": 1, "the rest": 1}, "shares_of_the_lowest_empty_state_percent": {"Gd 4f": 30, "Gd 5d": 10, "the rest": 60}}, "ground_state": {"method": "r²SCAN", "program": "our DFT code", "energy_above_hull_meV_per_atom": 73, "magnetic_order": "antiferromagnetic"}, "notes_on_the_results": {"notes": ["The remaining notes are on the crystal's structure and ground state.", "The crystal's relaxation began in space group C2 with 8 atoms in the primitive cell, and ended within 0.03 Å of the higher symmetry of space group I-4m2."]}, "run_times": {"this_property": ["Our DFT code, r²SCAN single point with density of states (8 atoms, 147 k-points, 1,176-point k-mesh for the density of states, spin-polarised): 3.2 min on 16 vCPUs (Intel Xeon)."]}}